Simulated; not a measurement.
{"guest": "N", "face": "ZrSi₂(021)", "about": "N in place of Si, from the face inwards. That bears on whether it gathers at the face of a growing film of ZrSi2, or is buried in it. The face was cut from the crystal with a = 3.70, b = 14.79, c = 3.67 Å, with Si outermost.", "method": "Plane-wave PAW DFT in VASP 6.6.1, with its usual datasets at 450 eV. rev-vdW-DF2 made the structures, from the proposals of the learned potential PET-MAD. RPBE, BEEF-vdW and r²SCAN+rVV10 are single points on those, with all lengths scaled to each one's own lattice. The face is an ideal one, in a small cell with no other defect, and energies are electronic unless they say otherwise. The slab is Zr16Si32, 12.2 Å thick with its lowest 16 atoms held, in a cell of 0.61 nm² by 25.7 Å. Its k-mesh is 3×3 for structures and 4×5 shifted for energies, which are extrapolated from a Gaussian smearing of 0.2 eV, and have a dipole correction. The slab's runs have no spin, and each state was tested for a magnet from one start in rev-vdW-DF2. Against rev-vdW-DF2's, lengths are +0.7% in RPBE, +0.0% in BEEF-vdW, -0.2% in r²SCAN+rVV10. The guest is counted from NH3 less 3/2 H2, in the gas, and the atom that it replaces from solid Si, which needn't be in equilibrium with this compound.", "search": "One Si atom was replaced in each of 4 of its planes, which belong to 2 unlike sublattices. Energies are compared within each. At each site, PET-MAD relaxed 32 starts up to 1.5 Å off the site, and DFT the lowest one or two that stayed within 2.4 Å of it and left the other atoms on theirs. Any structure in which whole planes of the film had slid was set aside, even if lower, since these values are for the unfaulted film. The guest may be lower between the atoms, on top of the face, or where a neighbour has filled the site, none of which is sought here, and nor is any barrier.", "known_errors": ["Our check against measurements, mostly quoted ones, had only lone atoms in pure metals, with no halogen and only two on a lattice site. It added the interstitials' zero-point energies. For the deepest H's energy against the enthalpy of solution in the bulk, in 14 cases (H), rev-vdW-DF2 was off by a mean 0.11 eV (24% of their mean size), and by 21% in the changes between them, which met our mark. The first figure is 42% in RPBE, 52% in BEEF-vdW and 23% in r²SCAN+rVV10. For the face's state against the deepest, beside the enthalpy of segregation, in 15 cases (C, S, Si and H), rev-vdW-DF2 was off by a mean 0.29 eV (23% of their mean size), and by 56% in the changes between them, which missed our mark. The first figure is 25% in RPBE, 25% in BEEF-vdW and 30% in r²SCAN+rVV10. Those on a lattice site were off by 0.70 eV (50%) and 0.75 eV (79%), against measurements that we had marked beforehand as weak.", "In random samples, the differences between a case's states and tops moved by a mean 0.01 eV (1% of their mean size) and at most 0.10 eV, in 174 cases, with two more k-points each way in rev-vdW-DF2. Lone atoms' formation energies then moved by a mean 0.01 eV (1% of their mean size) and at most 0.14 eV, in 171 cases. The Bader charges' grid wasn't tested.", "Our DFT code, a second code with its own datasets, differed on the energies between states and tops by a mean 0.02 eV (1% of their mean size) and at most 0.14 eV, in 122 cases, and in r²SCAN+rVV10 by a mean 0.02 eV (1% of their mean size) and at most 0.15 eV, in 122 cases. It didn't repeat the formation energies.", "On lattice sites, a larger slab moved those differences in rev-vdW-DF2 by a mean 0.11 eV (13% of their mean size) and at most 0.53 eV, in 18 cases, and the formation energies by a mean 0.09 eV (5% of their mean size) and at most 0.59 eV, in 20 cases.", "Between the atoms, a larger slab moved those differences in rev-vdW-DF2 by a mean 0.08 eV (4% of their mean size) and at most 0.37 eV, in 9 cases, and the formation energies by a mean 0.05 eV (4% of their mean size) and at most 0.20 eV, in 9 cases.", "With three times the starts, on the same potential, 1 of 119 states and 1 of 15 tops were new or over 0.05 eV lower."], "sites": [{"site_under_the_outermost_atoms_Å": 0.0, "sublattice": "A", "the_guest_lies": "beside or over the vacancy, rather than in it", "formation_energy_eV": {"rev-vdW-DF2": 0.31, "RPBE": 0.58, "BEEF-vdW": 0.35, "r²SCAN+rVV10": 0.34, "range": "0.27 eV, 68% of their mean size", "signs": "agree"}, "energy_over_that_at_5.6_Å_eV": {"rev-vdW-DF2": -1.94, "RPBE": -2.14, "BEEF-vdW": -2.08, "r²SCAN+rVV10": -2.09, "range": "0.20 eV, 10% of their mean size", "signs": "agree"}, "in_rev-vdW-DF2": {"move_off_the_site_Å": 2.12, "height_over_the_clean_face's_outermost_atoms_Å": 0.18, "nearest_neighbours_Å": {"Si": [1.76], "Zr": [2.1, 2.15]}, "bader_charge_e": -1.73, "largest_move_of_a_film_atom_Å": 0.21, "it_and_its_neighbours_Å": "N 0.00 0.00 0.18; Si -0.45 1.70 0.10; Zr 1.61 0.12 -1.17; Zr -1.68 -0.56 -1.03"}}, {"site_under_the_outermost_atoms_Å": 0.4, "sublattice": "B", "the_guest_lies": "beside or over the vacancy, rather than in it", "formation_energy_eV": {"rev-vdW-DF2": 0.5, "RPBE": 0.75, "BEEF-vdW": 0.53, "r²SCAN+rVV10": 0.53, "range": "0.25 eV, 43% of their mean size", "signs": "agree"}, "energy_over_that_at_5.3_Å_eV": {"rev-vdW-DF2": -2.43, "RPBE": -2.54, "BEEF-vdW": -2.5, "r²SCAN+rVV10": -2.53, "range": "0.11 eV, 4% of their mean size", "signs": "agree"}, "in_rev-vdW-DF2": {"move_off_the_site_Å": 2.22, "height_over_the_clean_face's_outermost_atoms_Å": 0.08, "nearest_neighbours_Å": {"Si": [1.76], "Zr": [2.13, 2.15]}, "bader_charge_e": -1.74, "largest_move_of_a_film_atom_Å": 0.18, "it_and_its_neighbours_Å": "N 0.00 0.00 0.08; Si -1.72 -0.36 0.10; Zr 0.51 -1.68 -1.13; Zr -0.25 1.74 -1.15"}}, {"site_under_the_outermost_atoms_Å": 5.3, "sublattice": "B", "the_guest_lies": "in the site", "formation_energy_eV": {"rev-vdW-DF2": 2.93, "RPBE": 3.29, "BEEF-vdW": 3.03, "r²SCAN+rVV10": 3.05, "range": "0.36 eV, 12% of their mean size", "signs": "agree"}, "in_rev-vdW-DF2": {"move_off_the_site_Å": 0.76, "height_over_the_clean_face's_outermost_atoms_Å": -5.26, "nearest_neighbours_Å": {"Si": [1.89, 1.91], "Zr": [2.31]}, "bader_charge_e": -1.79, "largest_move_of_a_film_atom_Å": 0.29, "it_and_its_neighbours_Å": "N 0.00 0.00 -5.26; Si -1.05 0.77 -3.89; Si 0.35 1.08 -6.80; Zr 1.52 1.48 -4.36"}}, {"site_under_the_outermost_atoms_Å": 5.6, "sublattice": "A", "the_guest_lies": "in the site", "formation_energy_eV": {"rev-vdW-DF2": 2.26, "RPBE": 2.72, "BEEF-vdW": 2.43, "r²SCAN+rVV10": 2.43, "range": "0.46 eV, 19% of their mean size", "signs": "agree"}, "in_rev-vdW-DF2": {"move_off_the_site_Å": 0.45, "height_over_the_clean_face's_outermost_atoms_Å": -6.03, "nearest_neighbours_Å": {"Si": [1.92], "Zr": [2.32, 2.32]}, "bader_charge_e": -1.64, "largest_move_of_a_film_atom_Å": 0.29, "it_and_its_neighbours_Å": "N 0.00 0.00 -6.03; Si 1.81 0.40 -6.52; Zr -0.45 1.69 -7.55; Zr 0.32 -1.73 -7.54"}}], "run_times": ["rev-vdW-DF2 single points on a crystal at several volumes in VASP, 2 runs (2 to 6 atoms): 395 to 877 s each on 16 vCPUs (AMD EPYC).", "RPBE single points on a crystal at several volumes in VASP, 2 runs (2 to 6 atoms): 23 to 248 s each on 16 vCPUs (AMD EPYC, Intel Xeon).", "BEEF-vdW single points on a crystal at several volumes in VASP, 2 runs (2 to 6 atoms): 395 to 932 s each on 16 vCPUs (AMD EPYC, Intel Xeon).", "r²SCAN+rVV10 single points on a crystal at several volumes in VASP, 2 runs (2 to 6 atoms): 367 to 2,069 s each on 16 vCPUs (AMD EPYC).", "a search with the learned potential PET-MAD, 5 runs (48 atoms): 36 to 76 s each on 16 vCPUs (AMD EPYC, Intel Xeon).", "rev-vdW-DF2 relaxation of a slab in VASP, with the learned potential PET-MAD choosing the steps, 9 runs (48 atoms): 369 to 1,040 s each on 16 vCPUs (AMD EPYC, Intel Xeon).", "rev-vdW-DF2 single point on a slab in VASP, with Bader's charges by critic2, 7 runs (48 atoms): 339 to 477 s each on 16 vCPUs (AMD EPYC, Intel Xeon).", "RPBE, BEEF-vdW and r²SCAN+rVV10 single points on a slab in VASP, 5 runs (48 atoms): 1,354 to 2,222 s each on 16 vCPUs (AMD EPYC, Intel Xeon).", "rev-vdW-DF2 test for spin in VASP, 5 runs (48 atoms): 605 to 1,199 s each on 16 vCPUs (AMD EPYC, Intel Xeon).", "rev-vdW-DF2 relaxation of a molecule, and its single points in four functionals, in VASP, 2 runs (2 to 4 atoms): 132 to 197 s each on 16 vCPUs (AMD EPYC, Intel Xeon)."]}